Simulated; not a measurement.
{"formula": "CaCuAsO4", "space_group": "Imma", "property": "Seebeck coefficient against doping and temperature", "of": {"carriers": "holes"}, "method": {"name": "Boltzmann equation at a constant relaxation time, on HSE06's bands with spin–orbit coupling, as our own script fitted them to its levels and r²SCAN's", "program": "The DFT code and BoltzTraP2 26.3.1", "known_error": "In our only tests with gaps over 1 eV in r²SCAN, on three oxides and TiCoSb, whose gaps reach 2.2 eV, it fell short of all 14 measured coefficients, typically by a third."}, "notes": ["BoltzTraP2 interpolated the bands from 176 k-points that symmetry leaves distinct, and misses further points near the edges by about 2 meV.", "Each mass is that of one parabolic band with as many holes and the same conductivity or Seebeck coefficient.", "The values without an axis are for grains of all orientations side by side.", "While one sign of carrier conducts, the coefficient depends on how the relaxation time changes with energy, and not on its length. The second set of values has scattering in proportion to the density of states, which in doped crystals missed measurements by more, nearly always falling short, and sometimes had the wrong sign.", "The highest power factor is sought among the dopings of 10¹⁷ to 10²¹ per cm³ that give the coefficient the carriers' own sign, and leave the Fermi level within 0.5 eV of the gap.", "Doping only moves the Fermi level in the static crystal's bands, which is crude at 10²¹ per cm³. Phonon drag and polarons are left out, and whether the crystal can be so doped or so heated isn't calculated.", "The remaining notes are on the crystal's structure and ground state.", "r²SCAN binds monovalent Cu in oxides too weakly against divalent Cu and the metal, by about 0.1 eV for each Cu atom in our test against measurement. So it makes Cu₂O unstable against CuO and Cu, though the real one is stable.", "r²SCAN puts Cu's and Ag's filled d levels too high, so such a compound's gap is typically 0.8 to 1.5 eV too narrow, and can close."], "structure": {"cell": {"a": 5.829, "b": 7.667, "c": 8.002}, "sites": [["Ca", "4a", 0, 0, 0], ["Cu", "4c", 0.25, 0.25, 0.25], ["As", "4e", 0, 0.25, 0.6052], ["O", "8h", 0, 0.0644, 0.713], ["O", "8i", 0.2453, 0.25, 0.4807]], "relaxed_in": "r²SCAN", "starting_structure": "a calculated one from the Alexandria database"}, "values": {"net_doping_per_cm3": [1e+18, 1e+19, 1e+20, 1e+21], "seebeck_coefficient_microvolt_per_K": {"300 K": [567, 370, 182, 67], "600 K": [666, 468, 275, 112], "900 K": [719, 521, 325, 141]}, "seebeck_coefficient_with_scattering_by_density_of_states_microvolt_per_K": {"300 K": [507, 311, 129, 26], "600 K": [599, 402, 209, 68], "900 K": [660, 462, 268, 104]}, "seebeck_coefficient_by_axis_microvolt_per_K": {"a": {"300 K": [570, 373, 185, 72], "600 K": [673, 475, 282, 120], "900 K": [727, 529, 333, 150]}, "b": {"300 K": [564, 367, 182, 60], "600 K": [659, 461, 267, 93], "900 K": [703, 505, 308, 118]}, "c": {"300 K": [558, 361, 171, 35], "600 K": [636, 438, 243, 64], "900 K": [674, 476, 278, 83]}}, "conductivity_over_relaxation_time_1e18_per_ohm_m_s": {"300 K": [0.023, 0.23, 2.2, 16], "600 K": [0.019, 0.19, 1.8, 15], "900 K": [0.016, 0.16, 1.6, 13]}, "conductivity_over_relaxation_time_by_axis_1e18_per_ohm_m_s": {"a": {"300 K": [0.05, 0.5, 4.9, 38], "600 K": [0.043, 0.43, 4.2, 36], "900 K": [0.038, 0.38, 3.7, 34]}, "b": {"300 K": [0.0065, 0.065, 0.61, 4.5], "600 K": [0.0052, 0.052, 0.5, 3.9], "900 K": [0.0042, 0.042, 0.41, 3.3]}, "c": {"300 K": [0.011, 0.11, 1.0, 5.6], "600 K": [0.0079, 0.078, 0.74, 4.6], "900 K": [0.0056, 0.056, 0.53, 3.6]}}, "fermi_level_below_the_valence_band_top_eV": {"300 K": [-0.11, -0.05, 0.03, 0.16], "600 K": [-0.27, -0.15, -0.03, 0.14], "900 K": [-0.47, -0.29, -0.1, 0.12]}, "conductivity_mass_in_electron_masses": {"300 K": [1.2, 1.2, 1.3, 1.8], "600 K": [1.5, 1.5, 1.6, 1.9], "900 K": [1.8, 1.8, 1.8, 2.1]}, "seebeck_mass_in_electron_masses": {"300 K": [1.8, 1.8, 1.8, 2.3], "600 K": [1.9, 1.9, 1.9, 2.1], "900 K": [1.9, 1.9, 1.9, 1.9]}, "highest_power_factor_over_relaxation_time_1e10_W_per_m_K2_s": {"300 K": 7.5, "600 K": 20, "900 K": 28}, "doping_at_that_power_factor_per_cm3": {"300 K": 2e+20, "600 K": 6e+20, "900 K": 7e+20}, "seebeck_coefficient_at_that_power_factor_microvolt_per_K": {"300 K": 147, "600 K": 148, "900 K": 170}, "gap_of_these_bands_eV": 2.98}, "ground_state": {"method": "r²SCAN", "program": "dft", "energy_above_hull_meV_per_atom": 87, "magnetic_order": "none"}, "notes_on_the_results": {"notes": ["The bands are r²SCAN's, corrected by a fit to HSE06's own levels at 38 k-points. Near the edges the fit misses a point that is left out of it by about 4 meV, on average.", "The bands have a gap of 2.98 eV, against a gap of 1.81 eV in r²SCAN with spin–orbit coupling.", "Within 0.3 eV of their top, the valence bands have maxima at Γ (one valley)."]}, "run_times": {"this_property": ["r²SCAN+SOC single point with band energies, 5 runs (14 atoms, 45 k-points): from 10 s (bands at 8 k-points) to 1.8 min (bands at 99 k-points) on 16 vCPUs (Intel Xeon), summing to 3.0 min.", "Gaussian-process model of a hybrid's correction to the bands, 3 runs: 1 to 2 s each on 4 vCPUs (AMD EPYC), summing to 4 s.", "HSE06+SOC single point with band energies, 2 runs (14 atoms, 3×3×3 k-mesh, light settings): 90 s (bands at 12 k-points) and 2.2 min (bands at 18 k-points) on 16 vCPUs (Intel Xeon).", "BoltzTraP2, band interpolation and Boltzmann transport (14 atoms, 4 bands, 176 irreducible k-points): 3 s on 4 vCPUs (AMD EPYC).", "BoltzTraP2, band interpolation and search for valleys (14 atoms, 4 bands, 176 irreducible k-points): 2 s on 4 vCPUs (AMD EPYC).", "Together these used 1.8 vCPU-hours."]}}